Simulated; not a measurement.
{"molecule": "SnF4(NMe3)", "what": "The cross section and rate for the ionisation of tetrafluoro(trimethylamine)tin by electrons, with its polarisability, in the gas", "formula": "C3H9F4NSn", "ligands": {"NMe3": "trimethylamine"}, "about": "Each species is calculated as one molecule in vacuum, in its lowest form found. Molecules are chosen to fill series, and some have never been made.", "series": ["The ions of MF4(NMe3), in the gas", "The ions of SnF4L (L neutral), in the gas"], "method": {"structure": "The lowest form found of the neutral, a singlet, from starts that the learned potential OrbMol-v2 proposed. It was relaxed in ωB97X-D3(BJ), in PySCF.", "cross_section": "The binary-encounter-Bethe (BEB) model of Kim and Rudd (Phys. Rev. A 50, 3954), a formula with no fitted constant, on the binding and kinetic energies of Hartree–Fock orbitals from PySCF 2.15.1. Those are in def2-TZVP. The level with the largest share (96%) of the orbital that ωB97X-D3(BJ)'s ion lacks is moved to ωB97M-V's vertical ionisation energy, as is any that lies above that, and the others keep Hartree–Fock's energies, which are often too deep. The rates depend strongly on those levels, so they're rougher than the peak. It's the total over all the ions that a collision gives, but leaves out excitation followed by autoionisation. Orbitals of like energies are listed together. Atoms beyond Ne have that basis uncontracted, and SBKJC core potentials, after Huo and Kim (Chem. Phys. Lett. 319, 576). Ionisation from those cores is left out.", "on_G₀W₀'s_levels": "The same sum, on ωB97X-D3(BJ)'s orbitals in that basis, with their binding energies from PySCF's G₀W₀ (density-fitted, by analytic continuation), and with no level moved. Each estimates a band of the photoelectron spectrum, without spin–orbit coupling, though beyond about 20 eV a real band often breaks up into satellites. Levels that DFT puts deeper than 40 eV only keep DFT's energies, and are marked so. A level's make-up is Löwdin's, in the free atoms' orbitals.", "dipole_and_polarisability": "ωB97M-V without its VV10 term, in PySCF, with all electrons in x2c-TZVPPall and diffuse functions. The polarisability is the electronic part alone, from the dipole in small static fields."}, "checks_against_measurements": ["On 13 measured peak cross sections of main-group molecules (etchants, CO2 and halides of Si, Ga, Ge and Sn), BEB on Hartree–Fock's levels is off by a mean of 1.54 Å² (20.6%), and it misses the limits that were set beforehand (20% in values, 50% in their differences, and 85% of those with the right sign). Its mean signed error is -9.8%, and its largest is 3.71 Å². Its differences between related molecules are 38% off, and 10 of the 11 that are clearly not zero have the right sign. On those 13, BEB on G₀W₀'s levels is off by 22.7%, and misses the limits too. On 7 more (alcohols, oxides of nitrogen and C2H2), which are too few to judge, the two are off by 12.5% and 20.6%, or 16.1% and 19.5% with a rough value for SiMe4.", "The rates, and the cross sections away from the peak, aren't checked.", "On 240 measured photoelectron bands up to 20 eV, of 50 small closed-shell molecules with no metal (matched in order), G₀W₀ is off by a mean of 0.24 eV (1.6%) and at most 1.0 eV, which passes the limit of 3% that was set beforehand. On 58 measured first bands of closed shells, many with heavy atoms, G₀W₀ is off by a mean of 0.15 eV (1.3%) and at most 0.5 eV, which passes the limit of 3% that was set beforehand. Radicals' aren't checked.", "On 16 measured polarisabilities (of hydrides, halides, three metallocenes and OsO4), ωB97M-V is off by a mean of 0.31 Å³ (3.6%), which passes the limit of 6% that was set beforehand, as do its trends. It had no case like this one, so this counts as unchecked."], "vertical_ionisation_energy_eV": {"ωB97M-V": 11.43, "PBE0-D3(BJ)": 11.18, "r²SCAN-D4": 10.89, "B2GP-PLYP-D3(BJ)": 11.49}, "Hartree–Fock_orbitals_[binding_eV,kinetic_eV,electrons]": [[13.1, 46.5, 2, "moved to the ionisation energy"], [15.2, 38.4, 4], [15.5, 33.3, 2], [16.0, 83.1, 6], [16.3, 41.3, 4], [16.9, 74.9, 12], [18.0, 71.4, 4], [18.8, 34.0, 4], [19.4, 49.8, 2], [20.7, 45.0, 2], [23.8, 38.2, 2], [27.4, 37.0, 4], [35.5, 46.9, 2], [41.4, 105.1, 6], [42.0, 100.8, 2], [307.4, 435.9, 6], [426.2, 602.0, 2], [714.4, 1013.4, 8]], "BEB_cross_section_Å²": {"12 eV": 0.0421, "15 eV": 0.277, "20 eV": 2.36, "30 eV": 7.47, "50 eV": 12.8, "70 eV": 14.8, "100 eV": 15.4, "200 eV": 13.4, "500 eV": 8.47, "1000 eV": 5.3}, "its_peak": {"eV": 98, "Å²": 15.4}, "BEB_rate_coefficient_for_Maxwellian_electrons_m³_per_s": {"kT = 2 eV": {"value": 6.4e-17, "with_the_methods'_highest_and_lowest_ionisation_energies": [6.3e-17, 7.9e-17]}, "kT = 3 eV": {"value": 8.7e-16, "with_the_methods'_highest_and_lowest_ionisation_energies": [8.7e-16, 9.7e-16]}, "kT = 5 eV": {"value": 9.2e-15, "with_the_methods'_highest_and_lowest_ionisation_energies": [9.1e-15, 9.6e-15]}, "kT = 10 eV": {"value": 7e-14, "with_the_methods'_highest_and_lowest_ionisation_energies": [7e-14, 7.2e-14]}}, "on_G₀W₀'s_levels": {"G₀W₀_levels_[binding_eV,kinetic_eV,electrons,make-up]": [[12.0, 52.9, 2, "45% N 2p"], [13.7, 85.5, 4, "97% F 2p"], [14.1, 86.2, 2, "98% F 2p"], [14.3, 65.9, 4, "64% F 2p"], [14.3, 73.4, 2, "77% F 2p"], [14.5, 81.2, 4, "94% F 2p"], [14.7, 52.8, 4, "35% F 2p, 32% C 2p"], [14.9, 41.4, 2, "44% C 2p, 32% H 1s"], [15.1, 69.1, 2, "76% F 2p"], [15.5, 51.2, 4, "43% F 2p, 33% C 2p"], [16.0, 53.2, 4, "51% F 2p, 26% C 2p"], [17.6, 33.1, 4, "47% C 2p, 22% H 1s"], [17.6, 51.0, 2, "50% F 2p"], [18.9, 38.4, 2, "24% C 2p, 23% N 2p"], [21.5, 39.0, 2, "34% H 1s, 24% C 2s"], [24.5, 38.2, 4, "46% C 2s, 29% H 1s"], [30.5, 48.3, 2, "45% N 2s, 24% C 2s"], [35.1, 106.1, 4, "92% F 2s"], [35.7, 102.6, 4, "90% F 2s"], [281.3, 435.5, 6, "99% C 1s", "DFT's"], [395.0, 601.5, 2, "100% N 1s", "DFT's"], [672.7, 1012.9, 8, "100% F 1s", "DFT's"]], "BEB_cross_section_Å²": {"15 eV": 0.426, "20 eV": 3.63, "30 eV": 9.46, "50 eV": 15.3, "70 eV": 17.3, "100 eV": 17.8, "200 eV": 15.3, "500 eV": 9.61, "1000 eV": 5.98}, "its_peak": {"eV": 94, "Å²": 17.9}, "BEB_rate_coefficient_for_Maxwellian_electrons_m³_per_s": {"kT = 2 eV": 9e-17, "kT = 3 eV": 1.3e-15, "kT = 5 eV": 1.3e-14, "kT = 10 eV": 8.9e-14}, "agreement": "Its first level, at 12.02 eV, is 5% above ωB97M-V's vertical ionisation energy. Its peak is 16% above that on Hartree–Fock's levels, and its rate at kT = 3 eV is 45% above theirs."}, "in_ωB97M-V": {"dipole_moment_D": 7.44, "mean_polarisability_Å³": 11.9}, "atoms_in_ωB97X-D3(BJ)_Å": "Sn 0.000 0.000 0.000; F -1.503 -0.213 -1.171; F 1.646 -0.887 -0.423; F 0.522 1.700 -0.672; F -0.298 0.589 1.800; C -2.000 -1.909 1.318; N -0.619 -2.006 0.791; C 0.311 -2.403 1.874; C -0.565 -2.997 -0.309; H -2.673 -1.604 0.508; H -2.316 -2.888 1.715; H -2.027 -1.160 2.119; H 0.017 -3.387 2.274; H 1.330 -2.456 1.472; H 0.272 -1.652 2.673; H 0.459 -3.047 -0.699; H -1.246 -2.682 -1.110; H -0.868 -3.988 0.068", "run_times": ["ωB97X-D3(BJ) relaxations of a neutral species, with its vibrations, and its single points in four functionals and with spin–orbit coupling, and its ions at that structure, its Hartree–Fock orbitals and its dipole in small fields, in PySCF (18 atoms): 1,182 s on 8 vCPUs (AMD EPYC).", "ωB97X-D3(BJ) single points of a neutral and its cation, with the neutral's Hartree–Fock orbitals and G0W0 levels, in PySCF (18 atoms): 301 s on 8 vCPUs (AMD EPYC)."]}